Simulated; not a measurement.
{"formula": "NbRhSb", "space_group": "F-43m", "property": "optical response and colour of a metal", "method": {"name": "r²SCAN", "program": "dft", "known_error": "In our tests on 21 metals, its reflectance near 633 nm missed the measured one by 4 percentage points in the median, but by 19 to 28 in copper, TiN and AuAl₂, and in an earlier test by 38 in VN."}, "notes": ["The spectrum is that of independent particles, without local fields or spin–orbit coupling. The free electrons' damping isn't calculated, but taken as 0.1 eV. The transitions between bands are smeared by 0.1 eV, and their lifetimes, which would smooth peaks and dips, are left out.", "A reflectance is a flat surface's at normal incidence, and the colour is that of its mirror reflection in daylight. They and ε are means over polarisations. The film is free-standing and has that mean ε, and the sunlight is AM1.5G. The sphere is far smaller than the wavelength, and a value for a range is a mean over photon energy.", "These are the figures of the magnetic order that is given, and can change much with that order. The plasma energy and colour can be far off if the moments are false.", "The lowest plasmon is taken as the first energy at which ε₁ rises through zero with an ε₂ under 2, or under 5 if that zero is sharp. The strongest peak of energy loss can lie far higher. Over 8 eV ε₁ often grazes zero, so the plasmon can be many eV wide, and another zero could have counted. Its energy hasn't been tested against measurement.", "The remaining notes are on the crystal's structure and ground state.", "r²SCAN can give a metal moments that are too large, or that the real one lacks, and can choose the wrong order."], "caution": "The crystal's structure or ground state is in some doubt; see the notes after the results.", "structure": {"cell": {"a": 6.191}, "sites": [["Nb", "4a", 0, 0, 0], ["Rh", "4c", 0.25, 0.25, 0.25], ["Sb", "4b", 0.5, 0.5, 0.5]], "relaxed_in": "r²SCAN", "starting_structure": "a calculated one from the Materials Project"}, "values": {"unscreened_plasma_energy_of_free_electrons_eV": 2.7, "lowest_plasmon_eV": 15.14, "interband_onset_eV": null, "reflectance_percent": {"450 nm": 57, "550 nm": 48, "633 nm": 40, "650 nm": 39}, "permittivity_at_633_nm": {"ε1": 18, "ε2": 5.6}, "interband_ε2": {"0.5 eV": 34, "0.75 eV": 21, "1 eV": 9.5, "1.25 eV": 9.1, "1.5 eV": 6.1, "2 eV": 5.6, "3 eV": 21, "5 eV": 13}, "colour_CIELAB": {"L*": 74, "a*": -3, "b*": -10, "C*": 10}, "sunlight_absorbed_by_an_opaque_piece_percent": 56, "daylight_through_a_10_nm_film_percent": 25, "absorption_of_a_small_sphere_in_water_um2_per_um3": {"400 to 700 nm": 5.9, "700 to 1350 nm": 5.4}, "mean_interband_ε2_from_800_to_2500_nm": 13}, "ground_state": {"method": "r²SCAN", "program": "dft", "energy_above_hull_meV_per_atom": 160, "magnetic_order": "ferromagnetic"}, "notes_on_the_results": {"notes": ["The mean ε₁ first rises through zero at 0.96 eV, but with an ε₂ of 11 that is too damped to count as a plasmon. The lowest zero that is sharp, or has little loss, is the plasmon at 15.14 eV.", "Up to 8 eV, the mean ε₂ of the transitions between bands has local peaks of 32 at 2.7 eV and 22 at 4.6 eV. It is already over 1 at 0.3 eV, the lowest energy that is looked at, so no onset is given. A clear window, in which it stays under 1 just above the plasmon, is looked for only where the plasmon lies under 5 eV.", "Between 0.5 and 5 eV, a small sphere of it in water absorbs with its most prominent peak at 0.98 eV, where its cross-section for each volume is 8.4 μm² per μm³ and ε is 0.72 + 11i. By 5 eV that cross-section has risen further, to 41. The sphere's plasmon needs ε₁ near −3.5 and a small ε₂.", "The remaining notes are on the crystal's structure and ground state.", "Learned potentials relaxed some other structures of this formula and put them higher, and DFT didn't calculate them, so one may still be lower."]}, "run_times": {"this_property": ["r²SCAN single point with independent-particle optics (3 atoms, 15×15×15 k-mesh, 28 empty bands, spin-polarised): 3.9 min on 4 vCPUs (AMD EPYC)."]}}